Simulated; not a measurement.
{"formula": "SrAg3Al3", "space_group": "P2_1/m", "property": "plasma frequency and Fermi velocity", "method": {"name": "r²SCAN", "program": "The DFT code and BoltzTraP2 26.3.1", "known_error": "In our tests on 28 metals, its plasma frequencies missed the measured ones by 13% in the median and were mostly too high, most of all in the magnets Fe and FeSn, at 1.7 and 2.6 times the measured."}, "notes": ["BoltzTraP2 interpolated the bands from 1440 irreducible k-points. The sums over the Fermi surface are at 300 K, without spin–orbit coupling. The plasma frequency is Drude's, unscreened. All electrons are taken to have one mean free path λ, which isn't calculated. Correlations that make electrons heavier are left out."], "values": {"plasma_frequency_eV": 3.73, "rms_fermi_velocity_1e5_m_per_s": 6.35, "resistivity_times_mean_free_path_1e-16_ohm_m2": 23.8, "lowest_plasma_frequency_eV": 3.14, "highest_plasma_frequency_eV": 4.21, "resistivity_times_mean_free_path_along_best_axis_1e-16_ohm_m2": 19.8, "resistivity_times_mean_free_path_along_worst_axis_1e-16_ohm_m2": 31.7}, "structure": {"cell": {"a": 7.147, "b": 4.652, "c": 8.654, "beta": 90.94}, "sites": [["Sr", "2e", 0.0814, 0.25, 0.1683], ["Ag", "2e", 0.2739, 0.25, 0.8179], ["Ag", "2e", 0.6287, 0.25, 0.0021], ["Ag", "2e", 0.9058, 0.25, 0.53], ["Al", "2e", 0.285, 0.25, 0.5051], ["Al", "2e", 0.6027, 0.25, 0.3201], ["Al", "2e", 0.6078, 0.25, 0.6859]], "relaxed_in": "r²SCAN", "starting_structure": "a calculated one from the Alexandria database"}, "ground_state": {"method": "r²SCAN", "program": "dft", "energy_above_hull_meV_per_atom": 108, "magnetic_order": "none"}, "notes_on_the_results": {"notes": ["The plasma frequency is 4.21 eV along b, 3.76 at 10° from [101] and 3.14 at 21° from [10−1], with a root mean square of 3.73. On their own k-mesh, these sums have 0.27 states per eV and atom at the Fermi level.", "The resistivity times λ is 19.8 × 10⁻¹⁶ Ω m² along b, 22.7 at 15° from [101] and 31.7 at 24° from a, with a harmonic mean of 23.8."]}, "run_times": {"this_property": ["r²SCAN single point with band energies, 8 runs (14 atoms, 144 k-points): from 10 s (bands at 204 k-points) to 67 s (bands at 720 k-points) on 16 vCPUs (Intel Xeon), summing to 4.8 min.", "BoltzTraP2, band interpolation and Boltzmann transport, 4 runs (14 atoms): from 3 s (6 bands, 84 irreducible k-points) to 12 s (7 bands, 1,440 irreducible k-points) on 4 vCPUs (AMD EPYC), summing to 26 s.", "Together these used 79 vCPU-minutes."]}}